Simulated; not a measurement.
{"material": "amorphous Al₀.₇Y₀.₃O₁.₅ on Si", "family": "amorphous insulators on silicon, germanium and other cubic channels", "design": {"channel": "Si", "host": "Al", "guest": "Y", "share": 0.3, "nitrogen": 0}, "what": "one cell of amorphous Al₀.₇Y₀.₃O₁.₅", "formula": "Al32Y14O69", "method": "Quenched from the melt with the learned potential PET-MAD, which also gave the vibrations, and relaxed with its cell in r²SCAN (our DFT code). The gap with vibrations is from one snapshot, so its difference from the gap at rest is noisy. A gap is at Γ. It passes over one filled level for every 20 anions, and up to as many empty ones that are spread over fewer than ten atoms. Our DFT code is version 0.2.0, and VASP is version 6.6.1, in our patched build r10. PET-MAD gives forces in two ways, as the gradient of its energy and by a quicker direct prediction, which needn't agree with it. This cell was quenched with the gradient, and the glasses in the method's own check against measurements with the direct forces. The optical permittivity is from r²SCAN in VASP.", "check_against_measurements": {"summary": "This method failed its check, against internal photoemission from one group on 12 channels and photoemission from seven groups on silicon. Between channels, a change in the insulator's conduction edge over the channel's valence edge was 0.68 eV off (root mean square), where 0.5 was allowed and predicting no change gives 0.70. A change of insulator was 0.69 eV off for electrons, against 0.64, and 0.87 for holes, against 0.92. Without silica, both were about twice as far off as predicting no change. Against internal photoemission, the conduction edges of insulators other than silica lay 0.5 eV too low on silicon, on average, and 0.5 eV too high on germanium. Barriers for holes were 0.7 eV too high on average, and Al₂O₃'s and HfO₂'s on silicon 0.9 to 2.3 eV too high. Nine of the alloy channels weren't compared, SiGe among them. The channel's gap, which the barrier for electrons subtracts, is unchecked, as are the density, the permittivity and the bonds.", "properties": {}}, "caveats": ["By our own rule, a cell is partly crystallised if its cations' strongest Bragg peak is over half a perfect crystal's. Glassy ones have 0.15 to 0.4 of it, and some lie between.", "The hybrid's gaps of these glasses can miss those of real films by about 2 eV either way. Silica's is 9.9 eV against a measured 8.9 (Afanas'ev and Stesmans, 2000)."], "quench_ps": 13.8, "partly_crystallised": false, "density_g_cm3": 3.894, "optical_permittivity_zz": 3.132, "gap_ev": {"r2scan": 4.441, "hse06": 5.486, "dielectric_dependent_pbe0": 6.9, "dielectric_dependent_pbe0_with_vibrations": 6.631}, "cations": {"Al": {"anions_around": 4.531, "median_bond_angstrom": 1.807}, "Y": {"anions_around": 7.357, "median_bond_angstrom": 2.346}}, "largest_force_left_ev_angstrom": 0.031, "structure_from_learned_potential": {"lattice_angstrom": [[11.121, 0.0, 0.0], [0.0, 11.121, 0.0], [0.0, 0.0, 11.121]], "sites_fractional": [["O", 0.5732, 0.7582, 0.8535], ["O", 0.183, 0.5591, 0.5468], ["O", 0.1832, 0.981, 0.1104], ["O", 0.7342, 0.5735, 0.7499], ["Al", 0.145, 0.9936, 0.4832], ["O", 0.7069, 0.3294, 0.8672], ["O", 0.5966, 0.2499, 0.1767], ["Al", 0.7338, 0.333, 0.2182], ["Y", 0.1391, 0.343, 0.9821], ["Al", 0.2798, 0.772, 0.35], ["O", 0.0193, 0.7021, 0.0904], ["Al", 0.5329, 0.0516, 0.7792], ["Al", 0.1364, 0.5927, 0.1466], ["O", 0.6899, 0.3595, 0.3792], ["Al", 0.8409, 0.3807, 0.9403], ["O", 0.7347, 0.7096, 0.3243], ["Al", 0.9586, 0.2616, 0.7084], ["Y", 0.6124, 0.5341, 0.3496], ["Al", 0.6961, 0.2853, 0.714], ["Al", 0.2328, 0.7063, 0.6081], ["O", 0.2059, 0.6519, 0.2836], ["O", 0.4953, 0.1752, 0.8908], ["O", 0.3594, 0.8038, 0.6834], ["O", 0.9873, 0.7752, 0.8648], ["Al", 0.9559, 0.648, 0.948], ["Al", 0.2639, 0.9436, 0.7021], ["O", 0.8732, 0.7292, 0.5898], ["O", 0.7716, 0.7828, 0.0476], ["O", 0.0027, 0.5144, 0.2155], ["O", 0.1519, 0.9581, 0.8255], ["O", 0.2568, 0.6755, 0.05], ["Al", 0.8717, 0.0149, 0.4285], ["O", 0.9013, 0.0002, 0.2749], ["Y", 0.303, 0.5091, 0.3879], ["Y", 0.6541, 0.1704, 0.0038], ["O", 0.1532, 0.3765, 0.3928], ["Y", 0.4161, 0.3589, 0.8334], ["Al", 0.1207, 0.5333, 0.7831], ["O", 0.7832, 0.8766, 0.7849], ["O", 0.9604, 0.3288, 0.853], ["O", 0.4934, 0.5485, 0.7696], ["O", 0.6013, 0.7249, 0.5933], ["O", 0.2249, 0.0689, 0.5976], ["O", 0.6333, 0.1442, 0.6942], ["Al", 0.8205, 0.3029, 0.4542], ["Y", 0.6171, 0.0537, 0.5046], ["O", 0.2015, 0.9037, 0.3625], ["O", 0.9936, 0.9882, 0.5161], ["O", 0.9946, 0.5155, 0.6749], ["O", 0.8008, 0.0269, 0.0402], ["Y", 0.9475, 0.1399, 0.1445], ["Y", 0.3205, 0.0843, 0.9548], ["Al", 0.6475, 0.8165, 0.729], ["Y", 0.1498, 0.8327, 0.9908], ["O", 0.7099, 0.4885, 0.1823], ["Y", 0.8454, 0.6266, 0.1765], ["O", 0.9635, 0.1043, 0.7415], ["O", 0.386, 0.0614, 0.2372], ["O", 0.363, 0.3037, 0.2636], ["O", 0.2407, 0.4389, 0.8249], ["Al", 0.228, 0.217, 0.6581], ["Al", 0.2344, 0.0135, 0.2515], ["O", 0.2036, 0.1967, 0.815], ["Al", 0.0728, 0.4399, 0.541], ["O", 0.5613, 0.9082, 0.1307], ["O", 0.3216, 0.2741, 0.0216], ["O", 0.0917, 0.2988, 0.6225], ["O", 0.0886, 0.2795, 0.1927], ["O", 0.7573, 0.9029, 0.4577], ["O", 0.3579, 0.299, 0.634], ["O", 0.4991, 0.6916, 0.039], ["O", 0.3635, 0.874, 0.952], ["O", 0.8147, 0.289, 0.0705], ["Al", 0.4936, 0.1836, 0.2851], ["Al", 0.4655, 0.8166, 0.5616], ["Al", 0.8496, 0.5772, 0.6384], ["Al", 0.2094, 0.2622, 0.2947], ["O", 0.1584, 0.852, 0.5981], ["O", 0.4797, 0.9082, 0.4345], ["Al", 0.0791, 0.1002, 0.8446], ["Y", 0.738, 0.9083, 0.2177], ["O", 0.4799, 0.4482, 0.0014], ["Al", 0.3779, 0.3982, 0.1196], ["O", 0.1964, 0.67, 0.7613], ["Al", 0.7503, 0.7408, 0.4851], ["O", 0.1741, 0.1199, 0.354], ["O", 0.795, 0.1443, 0.47], ["O", 0.8763, 0.2804, 0.288], ["Al", 0.4827, 0.9351, 0.2707], ["Y", 0.3713, 0.6802, 0.8577], ["O", 0.7288, 0.5642, 0.5224], ["Al", 0.761, 0.9057, 0.9414], ["O", 0.3771, 0.0319, 0.7684], ["O", 0.3452, 0.7128, 0.4817], ["Y", 0.9667, 0.8801, 0.6938], ["O", 0.2289, 0.4614, 0.1286], ["O", 0.6086, 0.9755, 0.9116], ["O", 0.4344, 0.542, 0.232], ["O", 0.0638, 0.1455, 0.9902], ["Al", 0.3874, 0.6706, 0.1464], ["O", 0.0618, 0.5345, 0.9296], ["O", 0.4997, 0.2084, 0.4446], ["O", 0.8285, 0.3108, 0.6299], ["Al", 0.0057, 0.3816, 0.299], ["Al", 0.5188, 0.849, 0.9886], ["Al", 0.481, 0.331, 0.5413], ["O", 0.3894, 0.801, 0.2416], ["O", 0.5605, 0.9312, 0.6607], ["O", 0.5909, 0.3795, 0.6479], ["Y", 0.6281, 0.5732, 0.9382], ["O", 0.6056, 0.0458, 0.3006], ["O", 0.8338, 0.5416, 0.9777], ["O", 0.9417, 0.4178, 0.4501], ["O", 0.4731, 0.4799, 0.4834], ["Al", 0.6069, 0.5468, 0.6484]]}, "structure_after_r2scan": {"lattice_angstrom": [[11.28, -0.225, -0.066], [-0.225, 11.107, 0.029], [-0.066, 0.029, 10.937]], "sites_fractional": [["O", 0.5761, 0.7563, 0.8534], ["O", 0.1835, 0.5591, 0.556], ["O", 0.1974, 0.9758, 0.0981], ["O", 0.7312, 0.5716, 0.751], ["Al", 0.1438, 0.9907, 0.476], ["O", 0.7058, 0.3296, 0.8713], ["O", 0.5926, 0.257, 0.1768], ["Al", 0.7345, 0.3355, 0.2191], ["Y", 0.1405, 0.3383, 0.9829], ["Al", 0.2793, 0.7717, 0.3476], ["O", 0.0258, 0.7021, 0.0884], ["Al", 0.5317, 0.0511, 0.7789], ["Al", 0.1385, 0.5874, 0.1427], ["O", 0.6933, 0.3605, 0.381], ["Al", 0.8403, 0.3818, 0.9427], ["O", 0.7364, 0.7105, 0.3238], ["Al", 0.9536, 0.2583, 0.7126], ["Y", 0.6148, 0.5328, 0.3457], ["Al", 0.6941, 0.288, 0.7168], ["Al", 0.2327, 0.7096, 0.6113], ["O", 0.2073, 0.6459, 0.2847], ["O", 0.496, 0.1736, 0.8943], ["O", 0.3587, 0.8057, 0.6817], ["O", 0.9893, 0.7671, 0.8576], ["Al", 0.9617, 0.6417, 0.9464], ["Al", 0.2641, 0.9454, 0.6966], ["O", 0.874, 0.7294, 0.5888], ["O", 0.7691, 0.784, 0.0505], ["O", 0.0033, 0.5128, 0.2119], ["O", 0.1538, 0.9593, 0.8213], ["O", 0.2601, 0.6698, 0.0488], ["Al", 0.871, 0.0159, 0.4311], ["O", 0.8963, 0.0019, 0.2753], ["Y", 0.3057, 0.5114, 0.3976], ["Y", 0.652, 0.1677, 0.0081], ["O", 0.1521, 0.3764, 0.3956], ["Y", 0.4121, 0.3576, 0.8345], ["Al", 0.1223, 0.5359, 0.7859], ["O", 0.7846, 0.8785, 0.7843], ["O", 0.9565, 0.3254, 0.8588], ["O", 0.4933, 0.5456, 0.7678], ["O", 0.6016, 0.7258, 0.5908], ["O", 0.2208, 0.0722, 0.5922], ["O", 0.6337, 0.1444, 0.6953], ["Al", 0.8217, 0.304, 0.4557], ["Y", 0.6195, 0.0558, 0.5043], ["O", 0.2028, 0.9016, 0.3568], ["O", 0.9952, 0.9839, 0.5117], ["O", 0.9922, 0.519, 0.6792], ["O", 0.7968, 0.0288, 0.0405], ["Y", 0.94, 0.1426, 0.143], ["Y", 0.3224, 0.0815, 0.9539], ["Al", 0.6477, 0.819, 0.7276], ["Y", 0.1592, 0.8239, 0.9797], ["O", 0.7137, 0.4914, 0.1795], ["Y", 0.8531, 0.6308, 0.1791], ["O", 0.9649, 0.1013, 0.7423], ["O", 0.3887, 0.0629, 0.2338], ["O", 0.3612, 0.3038, 0.2679], ["O", 0.2428, 0.4463, 0.8261], ["Al", 0.2205, 0.2195, 0.6537], ["Al", 0.2377, 0.0132, 0.2443], ["O", 0.204, 0.1979, 0.8143], ["Al", 0.07, 0.4425, 0.5461], ["O", 0.5607, 0.9112, 0.1285], ["O", 0.3208, 0.2728, 0.0218], ["O", 0.0854, 0.3004, 0.6265], ["O", 0.0836, 0.2811, 0.1931], ["O", 0.7548, 0.9035, 0.4617], ["O", 0.3493, 0.3055, 0.6266], ["O", 0.4993, 0.6918, 0.0409], ["O", 0.3669, 0.8695, 0.9444], ["O", 0.8116, 0.2896, 0.0741], ["Al", 0.4923, 0.187, 0.2858], ["Al", 0.4663, 0.8165, 0.5613], ["Al", 0.8475, 0.5777, 0.6417], ["Al", 0.2064, 0.2653, 0.2937], ["O", 0.1595, 0.8513, 0.5935], ["O", 0.4809, 0.909, 0.4325], ["Al", 0.0811, 0.0969, 0.846], ["Y", 0.7336, 0.9055, 0.2198], ["O", 0.4757, 0.4532, 0.0017], ["Al", 0.3769, 0.3994, 0.1224], ["O", 0.1962, 0.6769, 0.7691], ["Al", 0.7487, 0.7403, 0.4873], ["O", 0.174, 0.1169, 0.3449], ["O", 0.8008, 0.1443, 0.4752], ["O", 0.8744, 0.2816, 0.2904], ["Al", 0.4829, 0.9388, 0.2679], ["Y", 0.3738, 0.6697, 0.8586], ["O", 0.7267, 0.5651, 0.5224], ["Al", 0.7581, 0.9068, 0.9414], ["O", 0.3776, 0.0365, 0.7614], ["O", 0.3444, 0.7116, 0.4811], ["Y", 0.9666, 0.88, 0.693], ["O", 0.2295, 0.4567, 0.1311], ["O", 0.6092, 0.9747, 0.9079], ["O", 0.4339, 0.5421, 0.2355], ["O", 0.0618, 0.14, 0.9931], ["Al", 0.3884, 0.6695, 0.1478], ["O", 0.0656, 0.5307, 0.9358], ["O", 0.5007, 0.208, 0.4475], ["O", 0.8268, 0.3131, 0.634], ["Al", 0.0063, 0.3818, 0.2999], ["Al", 0.5181, 0.848, 0.9854], ["Al", 0.4786, 0.3304, 0.5422], ["O", 0.3883, 0.8021, 0.2394], ["O", 0.5597, 0.9302, 0.6612], ["O", 0.5873, 0.3758, 0.6523], ["Y", 0.6305, 0.5752, 0.9418], ["O", 0.6062, 0.0519, 0.2989], ["O", 0.8368, 0.542, 0.9775], ["O", 0.9431, 0.4215, 0.4508], ["O", 0.48, 0.4839, 0.4893], ["Al", 0.6031, 0.5443, 0.6448]]}, "run_times": ["r²SCAN and HSE06 on the channel's crystal in our DFT code (8 atoms): 26 s on 16 vCPUs (Intel Xeon).", "melt and quench of the insulator on the channel with PET-MAD, 10 runs (229 atoms): 695 to 1,360 s each on 16 vCPUs (AMD EPYC, Intel Xeon).", "r²SCAN relaxation of the stack in our DFT code, 10 runs (229 atoms): 89 to 233 s each on 16 vCPUs (AMD EPYC, Intel Xeon).", "melt, quench and vibrations of the glass with PET-MAD, on its energy's gradient, 6 runs (115 atoms): 2,266 to 3,329 s each on 4 vCPUs (AMD EPYC, Intel Xeon).", "r²SCAN relaxation of the glass in our DFT code, 6 runs (115 atoms): 130 to 375 s each on 16 vCPUs (Intel Xeon).", "levels of the glass in our DFT code, once with HSE06 and twice with dielectric-dependent PBE0, 6 runs (115 atoms): 246 to 623 s each on 16 vCPUs (Intel Xeon)."]}